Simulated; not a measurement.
{"formula": "Li2Cu2HfS4", "space_group": "C2/m", "property": "relaxed structure and formation energy", "method": {"name": "r²SCAN", "program": "dft", "known_error": "On compounds other than oxides and halides in our tests, it missed measured formation enthalpies by 0.06 eV per atom and volumes by 1.6% on average. Its competing phases and elements may have used any of our builds. Put on one zero, their energies agreed within 0.13 meV per atom in nine of ten, but about one magnetic run in fifty ended in another state."}, "notes": ["A learned potential took the relaxation's first steps, and DFT finished it. No distortion of lower symmetry was looked for, except any that an order of spins or orbitals brings, so the crystal may be unstable against one.", "The values with spin–orbit coupling rest on a further run, with no atom moved. All the others leave it out.", "The hull is built from a list of measured and predicted phases of these elements, in the same method. Most of those were relaxed by a learned potential and then loosely by DFT, which in a few left the potential's cell as it was.", "In our tests the cohesive energies of 22 transition metals missed by 0.4 eV per atom on average, and a compound carries its elements' errors in proportion.", "A label such as S1 counts that element's sites, in the structure's order.", "The formation energy is relative to bcc Li, fcc Cu, hcp Hf and orthorhombic S₈.", "Our list of phases has no other structure of this formula, so none was compared.", "r²SCAN puts Cu's and Ag's filled d levels too high, so such a compound's gap is typically 0.6 to 1.1 eV too narrow, and can close."], "caution": "Some of these results are doubtful; see the notes after them.", "structure": {"cell": {"a": 13.732, "b": 3.645, "c": 7.035, "beta": 120.04}, "sites": [["Li", "4i", 0.1564, 0, 0.5322], ["Cu", "4i", 0.3224, 0, 0.0253], ["Hf", "2a", 0, 0, 0], ["S", "4i", 0.2182, 0, 0.2163], ["S", "4i", 0.4903, 0, 0.7364]], "relaxed_in": "r²SCAN", "before_relaxation": {"source": "a calculated one, made by putting other elements into a structure from the Materials Project or the Crystallography Open Database and relaxing it with the learned potential PET-OMat", "space_group": "C2/m", "cell": {"a": 13.732, "b": 3.65, "c": 7.039, "beta": 120.02}, "sites": [["Li", "4i", 0.1555, 0, 0.5304], ["Cu", "4i", 0.3235, 0, 0.024], ["Hf", "2a", 0, 0, 0], ["S", "4i", 0.2187, 0, 0.2183], ["S", "4i", 0.489, 0, 0.7342]]}}, "values": {"formation_energy_eV_per_atom": -1.2, "energy_above_hull_meV_per_atom": 33, "cohesive_energy_eV_per_atom": 4.44, "band_gap_eV": 0.53, "gap_is_direct": true, "least_direct_gap_eV": 0.53, "density_g_per_cm3": 4.88, "volume_Å3_per_atom": 16.94, "magnetic_order": "none", "formation_energy_with_spin_orbit_eV_per_atom": -1.199, "band_gap_with_spin_orbit_eV": 0.53, "least_direct_gap_with_spin_orbit_eV": 0.53, "dimensions_of_bonding": 3, "is_polar": false, "nearest_neighbours_Å": {"Cu–S": 2.26, "Li–S": 2.52, "Hf–S": 2.56}, "neighbours": {"Li": "5 S (2 at 2.52, 2 at 2.67 and 1 at 2.75 Å) [LiS₅ square pyramid]", "Cu": "4 S (1 at 2.26, 2 at 2.36 and 1 at 2.40 Å), 2 Cu at 2.59 Å, 1 Li at 3.05 Å and 2 Hf at 3.12 Å [CuS₄ tetrahedron, angles 101 to 114°]", "Hf": "6 S (4 at 2.56 and 2 at 2.59 Å) and 4 Cu at 3.12 Å [HfS₆ octahedron]", "S1": "3 Cu (2 at 2.36 and 1 at 2.40 Å), 3 Li (2 at 2.52 and 1 at 2.75 Å) and 1 Hf at 2.59 Å", "S2": "1 Cu at 2.26 Å, 2 Hf at 2.56 Å and 2 Li at 2.67 Å"}, "shortest_distances_of_other_pairs_Å": {"Li–Hf": 3.25, "Li–Li": 3.36, "Hf–Hf": 3.65}, "lowest_mixture_of_other_formulas": [{"formula": "Li2HfS3", "space_group": "C2/m", "share_of_atoms": 0.667, "formation_energy_eV_per_atom": -1.739, "structure_is_from": "Alexandria"}, {"formula": "Cu3S2", "space_group": "P-42_1m", "share_of_atoms": 0.278, "formation_energy_eV_per_atom": -0.267, "structure_is_by_analogy": true}, {"formula": "Cu", "share_of_atoms": 0.056}], "energy_above_that_mixture_meV_per_atom": 33}, "notes_on_the_results": {"notes": ["With a gap as narrow as this crystal's, r²SCAN can put the wrong valley lowest, as it does in Ge.", "Through its 5 S, Li shares a face with 1 Hf, edges with 4 Li and 1 Cu, and corners with 9 Cu and 4 Hf. Through its 4 S, Cu shares edges with 1 Li, 2 Cu and 2 Hf, and corners with 9 Li, 2 Cu (Cu–S–Cu 101°) and 1 Hf. Through its 6 S, Hf shares faces with 2 Li, edges with 4 Cu and 2 Hf, and corners with 8 Li and 2 Cu.", "No moments survive from a start with parallel spins.", "The band gap is direct, at Γ."]}, "run_times": {"relaxation_and_ground_state": ["The learned potential PET-MAD, first guess at the structure, which DFT may not use (9 atoms): 11 s on 4 vCPUs (Intel Xeon).", "r²SCAN single point, 4 runs (9 atoms): from 7 s (96 k-points) to 14 s (240 k-points) on 4 vCPUs (AMD EPYC), summing to 45 s.", "r²SCAN relaxation (9 atoms, 135 k-points, 6 steps): 8 s on 16 vCPUs (AMD EPYC).", "r²SCAN single point with band energies (9 atoms, 144 k-points, bands at 214 k-points): 9 s on 16 vCPUs (AMD EPYC).", "r²SCAN single point with band energies (9 atoms, 144 k-points, bands at 21 k-points): 11 s on 4 vCPUs (Intel Xeon).", "r²SCAN+SOC single point with band energies (9 atoms, 96 k-points, bands at 8 k-points): 9 s on 16 vCPUs (AMD EPYC).", "Together these used 11 vCPU-minutes."]}}